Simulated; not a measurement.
{"formula": "K5AgP2", "space_group": "P6_3/mmc", "property": "orbital make-up of the electronic states", "method": {"name": "r²SCAN+rVV10, with Löwdin's projections of the states", "program": "our DFT code", "known_error": "In our tests on 61 crystals, our DFT code and VASP agreed within 0.05 eV on a centre and 1 point on a share nine times in ten, but another choice of orbitals often changes a share by 10 to 60% of itself, and typically moves a centre by 0.1 eV, or by 0.3 for an early metal's d and 0.7 for a metal's p."}, "notes": ["Our DFT code projects the states on free atoms' orbitals, made orthogonal by Löwdin's method, and our own script averages over energy, so counts and shares are approximate.", "A shell's centre is the mean energy of the middle 80% of its filled states, over all its element's atoms, and its marks are the means around their 10% and 90% points. Its count includes its share of the bonds, so a formally empty shell has one too.", "Energies are from the valence-band top, and states are counted down to −12 eV, or −17 for K 3p and P 3p. A shell may have gaps between its marks, so its centre is a mean and needn't be a level. Weight in a distant band can pull a mark far out, and the centre too.", "The shares of the highest filled and the lowest empty state are means over any states that are degenerate with them. Those within 0.3 eV can differ, since a flatter band nearby can outweigh that state."], "caution": "Some of these results are doubtful; see the notes after them.", "structure": {"cell": {"a": 5.619, "c": 18.749}, "sites": [["K", "2c", "1/3", "2/3", 0.25], ["K", "4e", 0, 0, 0.1423], ["K", "4f", "1/3", "2/3", 0.0499], ["Ag", "2d", "1/3", "2/3", 0.75], ["P", "4f", "1/3", "2/3", 0.6217]], "relaxed_in": "r²SCAN+rVV10", "starting_structure": "a calculated one from the Alexandria database"}, "values": {"filled_shells": {"K 3p": {"electrons_per_atom": 6.0, "centre_eV": -14.81, "lower_mark_eV": -15.4, "upper_mark_eV": -14.5}, "Ag 4d": {"electrons_per_atom": 9.8, "centre_eV": -4.28, "lower_mark_eV": -4.4, "upper_mark_eV": -3.9}, "P 3p": {"electrons_per_atom": 4.7, "centre_eV": -0.84, "lower_mark_eV": -2.6, "upper_mark_eV": -0.1}}, "shares_within_0.3_eV_of_the_valence_band_top_percent": {"P 3p": 85, "Ag 4d": 6, "the rest": 9}, "shares_within_0.3_eV_of_the_conduction_band_bottom_percent": {"P 3p": 9, "Ag 4d": 3, "the rest": 87}, "shares_of_the_highest_filled_state_percent": {"P 3p": 89, "Ag 4d": 6, "the rest": 6}, "shares_of_the_lowest_empty_state_percent": {"Ag 4d": 4, "P 3p": 2, "the rest": 94}}, "ground_state": {"method": "r²SCAN+rVV10", "program": "our DFT code", "energy_above_hull_meV_per_atom": 3, "magnetic_order": "none"}, "notes_on_the_results": {"notes": ["The highest energy at which K 3p holds most of the states is −14.51 eV, and the next band begins 5.35 eV above that.", "The rest of the states lies in shells that aren't named, such as most elements' outer s, or in no orbital, as between the atoms. At the conduction-band bottom it is so large that the named shells are a poor description. Most metals' empty p shells aren't projected on, so their neighbours' counts and shares take in part of that weight.", "The remaining notes are on the crystal's structure and ground state.", "At its size, the gap in r²SCAN+rVV10 is typically 20 to 40% too narrow, by our tests, and can be under half the real one."]}, "run_times": {"this_property": ["Our DFT code, r²SCAN+rVV10 single point with density of states (16 atoms, 108 k-points, 432-point k-mesh for the density of states): 19 s on 16 vCPUs (AMD EPYC)."]}}